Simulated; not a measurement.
{"conductor": "PtAl2 (fluorite)", "space_group": "Fm-3m (225)", "shape": "a free-standing (110) film", "atoms_in_the_bare_cut's_repeat": "Al6Pt3", "nominal_thickness_nm_at_r²SCAN's_lattice": 0.63, "series": ["The (110) films of PtAl2 (fluorite)", "Conductors' bare films of about 0.7 nm in thickness"], "about": "The ballistic conductance counts the channels that are open along the current, with the atoms at rest. It's the most that this perfect periodic structure could pass, with ideal contacts, and isn't a resistivity: a real line conducts far less once it's longer than a mean free path, and roughness can scatter its surface's states most.", "method": "Plane-wave PAW DFT in VASP, in r²SCAN, PBEsol, RPBE and PBEsol+SOC, at 450 eV, with the datasets Al and Pt, about 15 Å of vacuum and no dipole correction. The structure is r²SCAN's, and in PBEsol and RPBE it's scaled evenly to that method's own bulk volume, without being relaxed again. PBEsol+SOC adds spin–orbit coupling to PBEsol's converged potential, without further self-consistency. The self-consistent run, which gives the work function, has a Gaussian smearing of 0.06 eV, and k-points that span 60 Å or more. In its fixed potential we took the bands and their slopes at 672 k-points in r²SCAN, on a mesh that is 3 times as fine near the Fermi level. Our own script then continued each level linearly across its cell of that mesh, found the chemical potential at 300 K, and averaged the number of open channels over the electrons' energies. The bulk's values are calculated likewise, along the same direction. The nominal thickness is that of a layer that holds the conductor's atoms at the bulk's mean volume for an atom. The excess energy is at 0 K, over as much of the bulk crystal as its atoms make. 1 fΩ m² is 10⁻¹⁵ Ω m², and one quantum is 77.5 µS.", "structure_found_by": "It's a flat cut through the crystal. It keeps r²SCAN's bulk lattice along its plane, in the shortest repeat. PBEsol relaxed all its atoms, both as cut and from a shaken start with no symmetry. The shaken one ended no lower, to within 5 meV, so r²SCAN then relaxed the other. Longer repeats and other packings weren't searched, so it needn't be the lowest form, and a real film might reconstruct or break up. r²SCAN's relaxation has 0.1 eV of smearing, and k-points that span 40 Å or more. With those it also tried a start with parallel moments and one with mixed signs. No moment of 0.1 μB stayed that lowers the cell by 3 meV, so the final runs start with no spin.", "tests": "Our sums gave free electrons' exact conductance within 1% in one, two and three dimensions, but they can miscount at a node or a small gap, usually upwards, unless the mesh there is very fine. Several metals' bulk conductances are within about 1% of those that a second code, our DFT code, gave by another method, and CoSi's and CuAl2's within 3%. A finer mesh moved most tested bulks' by at most about 1%. In seven films, of Cu, Ru, Mo, NiAl, MoP, CoSi and NbAs, a cutoff of 600 eV, 5 Å more vacuum, denser k-points or a finer mesh for the bands moved r²SCAN's conductance by at most 1.1%, its excess energy by 0.4% and its work function by 0.03 eV (0.7%). ", "lab_check": "The conductance hasn't been checked against measurements. The work functions missed our check, on 24 clean faces of ten elements, in films of 1.5 nm or more, against Derry, Kern and Worth's recommended values (as arXiv:1902.07811 quotes them). On average r²SCAN's were 0.28 eV (5.9%) off, PBEsol's 0.20 eV (4.2%) and RPBE's 0.41 eV (8.7%), mostly too low, where our mark was 5%. Their changes between faces were 38 to 43% off, against a mark of 35%, though about 89% had the right sign.", "results": {"r²SCAN": {"ballistic_conductance_along": {"[1-10]": {"in_quanta_of_2e2_over_h_per_nm_of_width": 5.79, "per_area_of_the_cross_section_per_fOhm_m2": 0.716, "the_bulk's_per_fOhm_m2": 0.89, "over_the_bulk's": 0.805, "quanta_with_the_chemical_potential_shifted_by_eV": {"-0.2": 5.31, "-0.1": 6.19, "+0.1": 5.24, "+0.2": 4.95}, "conductivity_over_the_bulk's_if_all_states_had_one_lifetime": 0.562}, "[001]": {"in_quanta_of_2e2_over_h_per_nm_of_width": 7.28, "per_area_of_the_cross_section_per_fOhm_m2": 0.902, "the_bulk's_per_fOhm_m2": 0.921, "over_the_bulk's": 0.979, "quanta_with_the_chemical_potential_shifted_by_eV": {"-0.2": 5.29, "-0.1": 6.68, "+0.1": 6.52, "+0.2": 5.55}, "conductivity_over_the_bulk's_if_all_states_had_one_lifetime": 0.687}}, "density_of_states_at_the_chemical_potential_per_eV_and_atom_of_the_conductor": 0.535, "the_bulk's_density_of_states": 0.376, "work_function_eV": 4.59, "excess_energy_eV_per_atom": 0.523, "excess_energy_per_nominal_surface_J_m2": 1.53}, "PBEsol": {"lengths_scaled_by": 0.9993, "ballistic_conductance_along": {"[1-10]": {"in_quanta_of_2e2_over_h_per_nm_of_width": 5.89, "per_area_of_the_cross_section_per_fOhm_m2": 0.729, "the_bulk's_per_fOhm_m2": 0.89, "over_the_bulk's": 0.82, "quanta_with_the_chemical_potential_shifted_by_eV": {"-0.2": 5.77, "-0.1": 6.54, "+0.1": 5.41, "+0.2": 5.03}, "conductivity_over_the_bulk's_if_all_states_had_one_lifetime": 0.595}, "[001]": {"in_quanta_of_2e2_over_h_per_nm_of_width": 7.14, "per_area_of_the_cross_section_per_fOhm_m2": 0.885, "the_bulk's_per_fOhm_m2": 0.922, "over_the_bulk's": 0.959, "quanta_with_the_chemical_potential_shifted_by_eV": {"-0.2": 5.5, "-0.1": 6.64, "+0.1": 6.55, "+0.2": 5.62}, "conductivity_over_the_bulk's_if_all_states_had_one_lifetime": 0.674}}, "density_of_states_at_the_chemical_potential_per_eV_and_atom_of_the_conductor": 0.53, "the_bulk's_density_of_states": 0.392, "work_function_eV": 4.59, "excess_energy_eV_per_atom": 0.528, "excess_energy_per_nominal_surface_J_m2": 1.55}, "RPBE": {"lengths_scaled_by": 1.0129, "ballistic_conductance_along": {"[1-10]": {"in_quanta_of_2e2_over_h_per_nm_of_width": 5.9, "per_area_of_the_cross_section_per_fOhm_m2": 0.721, "the_bulk's_per_fOhm_m2": 0.865, "over_the_bulk's": 0.833, "quanta_with_the_chemical_potential_shifted_by_eV": {"-0.2": 5.7, "-0.1": 6.53, "+0.1": 5.11, "+0.2": 4.79}, "conductivity_over_the_bulk's_if_all_states_had_one_lifetime": 0.603}, "[001]": {"in_quanta_of_2e2_over_h_per_nm_of_width": 7.04, "per_area_of_the_cross_section_per_fOhm_m2": 0.861, "the_bulk's_per_fOhm_m2": 0.899, "over_the_bulk's": 0.958, "quanta_with_the_chemical_potential_shifted_by_eV": {"-0.2": 5.38, "-0.1": 6.53, "+0.1": 6.4, "+0.2": 5.51}, "conductivity_over_the_bulk's_if_all_states_had_one_lifetime": 0.671}}, "density_of_states_at_the_chemical_potential_per_eV_and_atom_of_the_conductor": 0.55, "the_bulk's_density_of_states": 0.403, "work_function_eV": 4.4, "excess_energy_eV_per_atom": 0.432, "excess_energy_per_nominal_surface_J_m2": 1.23}, "PBEsol+SOC": {"lengths_scaled_by": 0.9993, "ballistic_conductance_along": {"[1-10]": {"in_quanta_of_2e2_over_h_per_nm_of_width": 4.75, "per_area_of_the_cross_section_per_fOhm_m2": 0.589, "the_bulk's_per_fOhm_m2": 0.857, "over_the_bulk's": 0.687, "quanta_with_the_chemical_potential_shifted_by_eV": {"-0.2": 4.83, "-0.1": 5.3, "+0.1": 4.4, "+0.2": 4.07}, "conductivity_over_the_bulk's_if_all_states_had_one_lifetime": 0.437}, "[001]": {"in_quanta_of_2e2_over_h_per_nm_of_width": 5.15, "per_area_of_the_cross_section_per_fOhm_m2": 0.638, "the_bulk's_per_fOhm_m2": 0.869, "over_the_bulk's": 0.733, "quanta_with_the_chemical_potential_shifted_by_eV": {"-0.2": 5.05, "-0.1": 5.46, "+0.1": 4.96, "+0.2": 4.39}, "conductivity_over_the_bulk's_if_all_states_had_one_lifetime": 0.395}}, "density_of_states_at_the_chemical_potential_per_eV_and_atom_of_the_conductor": 0.532, "the_bulk's_density_of_states": 0.395}}, "agreement_on_the_conductance_per_area": {"[1-10]": {"range_across_methods_as_percent_of_their_mean": 20, "it_is": "below the bulk's in every method"}, "[001]": {"range_across_methods_as_percent_of_their_mean": 32, "it_is": "within 3% of the bulk's in at least one method"}}, "inside_the_film": {"about": "In r²SCAN. The shares of the conductance along [1-10] weigh each state by its projections on the atoms' spheres, which favour d orbitals.", "layers": 3, "spacings_of_the_top_layers_in_the_bulk_and_here_A": [[2.086, 1.987], [2.086, 1.987]], "percent_of_the_conductance_by_layer_from_the_top": [["Al2Pt", 31.1], ["Al2Pt", 37.7], ["Al2Pt", 31.1]]}, "structure_in_r²SCAN": {"repeat_A": [[4.172, 0.0, 0.0], [0.0, 5.9, 0.0]], "currents'_directions": {"[1-10]": [1.0, 0.0, 0.0], "[001]": [0.0, 1.0, 0.0]}, "atoms_A": [["Pt", 2.086, 2.95, 7.595], ["Al", 0.0, 4.35, 7.622], ["Al", 0.0, 1.55, 7.622], ["Pt", 0.0, 5.9, 9.6], ["Al", 2.086, 1.472, 9.6], ["Al", 2.086, 4.428, 9.6], ["Pt", 2.086, 2.95, 11.605], ["Al", 0.0, 4.35, 11.578], ["Al", 0.0, 1.55, 11.578]]}, "run_times": ["r²SCAN relaxation of a bulk crystal, in VASP, 2 runs (3 atoms): 27 to 54 s each on 16 vCPUs (Intel Xeon).", "r²SCAN bands of a bulk crystal, in VASP (3 atoms): 103 s on 32 vCPUs (Intel Xeon).", "PBEsol relaxation of a bulk crystal, in VASP, 2 runs (3 atoms): 10 to 24 s each on 16 vCPUs (Intel Xeon).", "PBEsol bands of a bulk crystal, in VASP (3 atoms): 41 s on 32 vCPUs (AMD EPYC).", "RPBE relaxation of a bulk crystal, in VASP, 2 runs (3 atoms): 9 to 19 s each on 16 vCPUs (AMD EPYC, Intel Xeon).", "RPBE bands of a bulk crystal, in VASP (3 atoms): 67 s on 32 vCPUs (AMD EPYC).", "PBEsol bands with spin–orbit coupling of a bulk crystal, in VASP (3 atoms): 295 s on 32 vCPUs (Intel Xeon).", "PBEsol relaxation of a film, in VASP, 2 runs (9 atoms): 63 to 153 s each on 16 vCPUs (AMD EPYC, Intel Xeon).", "r²SCAN relaxation of a film, in VASP (9 atoms): 199 s on 16 vCPUs (AMD EPYC).", "r²SCAN single point of a film, in VASP, 2 runs (9 atoms): 304 to 351 s each on 16 vCPUs (AMD EPYC, Intel Xeon).", "r²SCAN bands of a film, in VASP (9 atoms): 4,521 s on 16 vCPUs (AMD EPYC).", "r²SCAN single point of a bulk crystal, in VASP (3 atoms): 194 s on 16 vCPUs (Intel Xeon).", "PBEsol bands of a film, in VASP (9 atoms): 2,516 s on 16 vCPUs (AMD EPYC).", "PBEsol single point of a bulk crystal, in VASP (3 atoms): 68 s on 16 vCPUs (AMD EPYC).", "RPBE bands of a film, in VASP (9 atoms): 907 s on 16 vCPUs (AMD EPYC).", "RPBE single point of a bulk crystal, in VASP (3 atoms): 63 s on 16 vCPUs (AMD EPYC).", "PBEsol bands with spin–orbit coupling of a film, in VASP (9 atoms): 8,403 s on 16 vCPUs (AMD EPYC)."]}